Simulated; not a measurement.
{"conductor": "Cu (fcc)", "boundary": "Σ13 (001) twist boundary", "disorientation_deg": 22.6, "series": ["The resistance of grain boundaries in Cu (fcc): twist on (001)", "The resistance of the Σ13 (001) twist boundary in cubic conductors"], "method": "Landauer transmission at zero bias between two semi-infinite perfect crystals, from plane-wave PAW DFT in our DFT code, in r²SCAN, PBEsol and LAK (the meta-GGA of Lebeda, Aschebrock and Kümmel), all on one structure. The junction's potential comes from a slab of 364 atoms, with about 15 Å or more of each crystal, k-points that span 38 Å or more, a Gaussian smearing of 0.1 eV and no search for lower electronic states. Each crystal's potential comes from a bulk run of its own. The plane waves fade out smoothly around 450 eV in r²SCAN, 360 eV in PBEsol and 570 eV in LAK. The conductance per area, G, is averaged over the electrons' energies at 300 K, with the atoms at rest, and is summed over 752 inequivalent k-points in r²SCAN, which the program refined. With G₁ and G₂ the perfect crystals' ballistic conductances, the specific resistance is 1/G − (1/G₁ + 1/G₂)/2, a formula that takes the arriving electrons' directions to be randomised. 1 fΩ m² is 10⁻¹⁵ Ω m². In r²SCAN, PBEsol and LAK we left out the program's second self-consistent run, at 300 K and on refined k-points.", "structure_found_by": "The clean boundary is flat, ordered and at 0 K. 1,962 trials on interatomic potentials, ranked by the learned potential PET-MAD, proposed its forms. r²SCAN relaxed the best in a periodic bicrystal, whose boundaries are about 14 Å apart, and this is the lowest that ended soundly, or the simplest that ties with it. It was then set between two perfect crystals at r²SCAN's lattice, which were held at the offset of that bicrystal's grains, and r²SCAN relaxed the 22 Å between them again, in a slab with about 7 Å or more of each.", "tests": "On 15 ordered grain boundaries in 11 conductors, 25 Å of each crystal in the slab changed the resistance by at most 0.5%. Relaxing a region about 10 Å thicker around each of those boundaries changed its resistance by at most 2%. As a second code, SIESTA with TBtrans repeated 200 of our smaller ordered boundaries in PBEsol, on the same structures and by the same formula. Of those, 95 had a guest, and 183 were drawn at random. It gave no result on 2 more. Our DFT code's whole resistance differed from SIESTA's by a median 1.3%, and by at most 20%.", "lab_check": "This method missed its lab check. As a share of what measured polycrystals show for each boundary crossed, which is itself uncertain by up to twofold, the median resistance of clean coincidence boundaries was about 90% in Al, 20% in Cu and 20% in Ni. Against less certain measurements it was about 50% in Au and 80% in Mo. Aluminium's coherent twin resisted 9 times as much as in its one measurement, in each of two programs. Earlier studies by this method missed too, as real boundaries in bulk metals resisted more than the calculated ones.", "results": {"r²SCAN": {"specific_resistance_fOhm_m2": 0.112, "conductance_per_fOhm_m2": 0.9841, "perfect_crystal's_ballistic_conductance_per_fOhm_m2": 1.11, "percent_of_channels_reflected": 11.0, "percent_that_must_reflect_for_want_of_a_channel_at_the_same_wavevector_of_this_cell": 2.0, "program's_estimate_of_the_k_sum's_error_in_the_conductance_percent": 0.2}, "PBEsol": {"specific_resistance_fOhm_m2": 0.114, "conductance_per_fOhm_m2": 0.9854, "perfect_crystal's_ballistic_conductance_per_fOhm_m2": 1.11, "percent_of_channels_reflected": 11.3, "percent_that_must_reflect_for_want_of_a_channel_at_the_same_wavevector_of_this_cell": 2.0, "program's_estimate_of_the_k_sum's_error_in_the_conductance_percent": 0.4}, "LAK": {"specific_resistance_fOhm_m2": 0.11, "conductance_per_fOhm_m2": 0.9838, "perfect_crystal's_ballistic_conductance_per_fOhm_m2": 1.1, "percent_of_channels_reflected": 10.9, "percent_that_must_reflect_for_want_of_a_channel_at_the_same_wavevector_of_this_cell": 2.0, "program's_estimate_of_the_k_sum's_error_in_the_conductance_percent": 0.1}}, "range_across_methods_as_percent_of_their_mean": 3.3, "resistivity_that_one_such_boundary_across_a_line_every_10_nm_would_add_uOhm_cm": {"r²SCAN": 1.12, "PBEsol": 1.14, "LAK": 1.1}, "the_boundary": {"about": "In r²SCAN, for the clean boundary in the periodic bicrystal. A bond joins atoms within 3.05 Å. An atom is disturbed if its neighbours lie, as a root mean square, over a tenth of the shortest bond from their places in either grain.", "lattice_constants_A": [3.576, 3.576, 3.576], "energy_J_m2": 0.747, "excess_volume_A3_per_A2": 0.25, "repeat's_area_A2": 83.1, "the_boundary's_plane_is": "no mirror or glide plane", "disturbed_atoms_per_nm2": 31.3, "net_bonds_missing_per_nm2": 14.4, "shortest_distances_A": {"bicrystal": {"Cu–Cu": 2.33}, "bulk": {"Cu–Cu": 2.53}}}, "its_electrons": {"method": "r²SCAN", "percent_reflected_at_0.15_eV_below_the_Fermi_level_at_it_and_0.15_eV_above": [10, 11, 12], "least_and_most_Bader_charge_e": {"between_the_crystals": {"Cu": [-0.02, 0.03]}, "in_the_lower_crystal": {"Cu": 0.0}}}, "structure": {"repeat_in_the_plane_A": [[9.1162, 0.0, 0.0], [0.0, 9.1162, 0.0]], "lower_crystal": {"fills_the_heights_below_A": 2.81, "vectors_A": [[-1.4025, 2.1037, 0.0], [-2.1037, -1.4025, 0.0], [1.7531, -0.3506, 1.7878]], "atoms_A": [["Cu", 0.877, 4.383, 5.492]]}, "atoms_between_A": [["Cu", 8.239, 4.733, 3.703], ["Cu", 6.135, 3.331, 3.703], ["Cu", 4.032, 1.928, 3.704], ["Cu", 1.929, 0.526, 3.704], ["Cu", 8.941, 8.24, 3.702], ["Cu", 6.837, 6.838, 3.703], ["Cu", 4.733, 5.435, 3.702], ["Cu", 2.63, 4.032, 3.702], ["Cu", 0.525, 2.629, 3.703], ["Cu", 7.537, 1.227, 3.702], ["Cu", 5.433, 8.941, 3.704], ["Cu", 3.331, 7.539, 3.704], ["Cu", 1.227, 6.136, 3.703], ["Cu", 0.878, 4.383, 5.488], ["Cu", 7.888, 2.979, 5.489], ["Cu", 5.785, 1.579, 5.492], ["Cu", 3.681, 0.176, 5.494], ["Cu", 1.577, 7.888, 5.491], ["Cu", 8.59, 6.489, 5.488], ["Cu", 6.484, 5.085, 5.488], ["Cu", 4.381, 3.683, 5.49], ["Cu", 2.278, 2.28, 5.491], ["Cu", 0.174, 0.876, 5.49], ["Cu", 7.188, 8.592, 5.49], ["Cu", 5.084, 7.188, 5.491], ["Cu", 2.981, 5.784, 5.49], ["Cu", 8.239, 4.734, 7.261], ["Cu", 5.439, 8.943, 7.274], ["Cu", 3.332, 7.533, 7.274], ["Cu", 6.836, 6.838, 7.274], ["Cu", 4.029, 1.934, 7.275], ["Cu", 1.923, 0.524, 7.274], ["Cu", 6.134, 3.332, 7.274], ["Cu", 1.227, 6.136, 7.274], ["Cu", 0.525, 2.63, 7.274], ["Cu", 7.541, 1.229, 7.28], ["Cu", 8.937, 8.238, 7.279], ["Cu", 4.734, 5.432, 7.28], ["Cu", 2.627, 4.036, 7.28], ["Cu", 3.679, 0.174, 9.04], ["Cu", 5.091, 7.187, 9.058], ["Cu", 5.786, 1.587, 9.058], ["Cu", 2.268, 2.281, 9.058], ["Cu", 7.897, 2.997, 9.058], ["Cu", 6.5, 5.076, 9.059], ["Cu", 1.575, 7.88, 9.058], ["Cu", 0.86, 4.393, 9.059], ["Cu", 8.58, 6.472, 9.06], ["Cu", 7.185, 8.596, 9.072], ["Cu", 2.986, 5.787, 9.071], ["Cu", 0.176, 0.87, 9.071], ["Cu", 4.375, 3.681, 9.072], ["Cu", 3.985, 1.909, 10.836], ["Cu", 6.152, 3.324, 10.84], ["Cu", 5.415, 8.984, 10.841], ["Cu", 1.943, 0.481, 10.84], ["Cu", 0.529, 2.649, 10.84], ["Cu", 1.211, 6.144, 10.841], ["Cu", 6.825, 6.824, 10.841], ["Cu", 3.372, 7.554, 10.845], ["Cu", 7.562, 1.279, 10.847], ["Cu", 4.784, 5.412, 10.85], ["Cu", 2.577, 4.058, 10.85], ["Cu", 8.916, 8.188, 10.852], ["Cu", 8.236, 4.737, 10.947], ["Cu", 4.221, 3.606, 12.568], ["Cu", 7.123, 8.761, 12.573], ["Cu", 0.245, 0.714, 12.573], ["Cu", 3.152, 5.844, 12.58], ["Cu", 5.761, 1.707, 12.624], ["Cu", 2.138, 2.266, 12.627], ["Cu", 5.217, 7.22, 12.636], ["Cu", 1.598, 7.745, 12.638], ["Cu", 3.67, 0.181, 12.733], ["Cu", 8.312, 6.554, 12.773], ["Cu", 0.934, 4.658, 12.773], ["Cu", 8.151, 2.917, 12.774], ["Cu", 6.412, 4.819, 12.774], ["Cu", 3.742, 7.477, 14.547], ["Cu", 5.479, 0.264, 14.548], ["Cu", 1.841, 0.101, 14.548], ["Cu", 3.58, 1.998, 14.55], ["Cu", 8.222, 4.739, 14.589], ["Cu", 6.672, 2.665, 14.684], ["Cu", 1.179, 3.191, 14.685], ["Cu", 6.132, 6.269, 14.696], ["Cu", 0.634, 6.828, 14.697], ["Cu", 8.74, 1.292, 14.742], ["Cu", 4.765, 4.209, 14.747], ["Cu", 2.527, 5.279, 14.75], ["Cu", 7.671, 8.17, 14.754], ["Cu", 3.656, 0.182, 16.375], ["Cu", 7.107, 0.859, 16.471], ["Cu", 2.975, 3.635, 16.47], ["Cu", 0.198, 8.621, 16.472], ["Cu", 4.329, 5.842, 16.474], ["Cu", 8.518, 3.0, 16.477], ["Cu", 6.476, 4.43, 16.48], ["Cu", 5.74, 7.886, 16.481], ["Cu", 2.246, 7.212, 16.482], ["Cu", 5.066, 2.271, 16.48], ["Cu", 1.565, 1.589, 16.481], ["Cu", 0.831, 5.044, 16.483], ["Cu", 7.905, 6.471, 16.485], ["Cu", 7.516, 8.244, 18.25], ["Cu", 2.599, 5.433, 18.25], ["Cu", 8.905, 1.234, 18.25], ["Cu", 4.706, 4.043, 18.25], ["Cu", 6.106, 6.149, 18.263], ["Cu", 0.507, 6.844, 18.264], ["Cu", 6.8, 2.633, 18.263], ["Cu", 3.994, 7.56, 18.263], ["Cu", 5.39, 0.523, 18.262], ["Cu", 1.915, 8.956, 18.263], ["Cu", 1.2, 3.326, 18.263], ["Cu", 3.312, 1.919, 18.261], ["Cu", 8.211, 4.736, 18.282], ["Cu", 7.862, 6.496, 20.047], ["Cu", 2.954, 3.685, 20.042], ["Cu", 0.147, 8.599, 20.042], ["Cu", 4.35, 5.792, 20.042], ["Cu", 7.157, 0.878, 20.042], ["Cu", 0.852, 5.087, 20.047], ["Cu", 5.757, 7.895, 20.047], ["Cu", 5.054, 2.285, 20.048], ["Cu", 1.548, 1.583, 20.048], ["Cu", 6.452, 4.39, 20.048], ["Cu", 8.559, 2.98, 20.048], ["Cu", 2.25, 7.193, 20.047], ["Cu", 3.653, 0.181, 20.061], ["Cu", 4.703, 4.039, 21.832], ["Cu", 3.301, 1.936, 21.833], ["Cu", 1.897, 8.946, 21.833], ["Cu", 0.497, 6.843, 21.83], ["Cu", 8.21, 4.739, 21.827], ["Cu", 6.806, 2.635, 21.831], ["Cu", 5.407, 0.532, 21.833], ["Cu", 4.003, 7.542, 21.833], ["Cu", 2.601, 5.439, 21.832], ["Cu", 1.198, 3.336, 21.831], ["Cu", 8.91, 1.231, 21.832], ["Cu", 7.51, 8.246, 21.832], ["Cu", 6.106, 6.142, 21.83], ["Cu", 6.457, 4.388, 23.617], ["Cu", 5.054, 2.285, 23.619], ["Cu", 3.651, 0.181, 23.619], ["Cu", 2.249, 7.193, 23.619], ["Cu", 0.846, 5.09, 23.618], ["Cu", 8.56, 2.987, 23.618], ["Cu", 7.158, 0.883, 23.619], ["Cu", 5.756, 7.894, 23.618], ["Cu", 4.353, 5.791, 23.619], ["Cu", 2.95, 3.688, 23.62], ["Cu", 1.547, 1.583, 23.619], ["Cu", 0.145, 8.595, 23.619], ["Cu", 7.859, 6.491, 23.617]], "upper_crystal": {"fills_the_heights_above_A": 24.512, "vectors_A": [[-2.1037, 1.4025, 0.0], [-1.4025, -2.1037, 0.0], [1.7531, 0.3506, 1.7878]], "atoms_A": [["Cu", 2.95, 3.687, 20.042]]}}, "run_times": ["r²SCAN relaxation between two leads, in our DFT code (260 atoms): 26 s on one H100.", "r²SCAN transmission in our DFT code (364 atoms): 783 s on one H100.", "PBEsol transmission in our DFT code (364 atoms): 631 s on one H100.", "LAK transmission in our DFT code (364 atoms): 1,715 s on one H100."]}